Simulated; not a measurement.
{"formula": "BaCuPuS3", "space_group": "Cmcm", "property": "band gap", "method": {"name": "HSE06, without phonons or spin–orbit coupling", "program": "dft", "known_error": "We have no test on such magnets, and in our tests on four magnetic dioxides of actinides HSE06 missed the measured gap by 0.3 eV on average."}, "notes": ["The least direct gap is taken within one spin.", "Spin–orbit coupling, which is left out, splits a partly filled f shell, and may change this gap markedly.", "Coordinates of k are in the reciprocal axes of the conventional cell.", "The remaining notes are on the crystal's structure and ground state.", "A partly filled 5f shell has several states in r²SCAN, and a calculation can end in one that is up to 0.1 eV per atom above the lowest, with another gap and another ranking of the magnetic orders.", "r²SCAN puts the filled 5f levels of plutonium too high and the empty ones too low, so the real gap may be much wider than r²SCAN's.", "r²SCAN can choose the wrong magnetic order, or give one to a crystal that really has none."], "caution": "The crystal's structure or ground state is in some doubt; see the notes after the results.", "structure": {"cell": {"a": 4.07, "b": 13.524, "c": 10.469}, "sites": [["Ba", "4c", 0, 0.2556, 0.25], ["Cu", "4c", 0, 0.5323, 0.25], ["Pu", "4a", 0, 0, 0], ["S", "4c", 0, 0.9335, 0.25], ["S", "8f", 0, 0.3679, 0.5696]], "relaxed_in": "r²SCAN", "starting_structure": "a calculated one from the Alexandria database"}, "values": {"band_gap_eV": 1.15, "gap_type": "indirect", "valence_top_at": "Γ", "conduction_bottom_at": "zone-boundary point k = (0, 1, 0)", "least_direct_gap_eV": 1.28, "least_direct_gap_at": "zone-boundary point k = (0, 1, 0)", "band_gap_with_spin_orbit_eV": null}, "ground_state": {"method": "r²SCAN", "program": "dft", "energy_above_hull_meV_per_atom": 0, "band_gap_eV": 0.43, "band_gap_with_spin_orbit_eV": 0.33, "magnetic_order": "ferromagnetic", "kind_of_order_is_decided_in_this_method": false}, "notes_on_the_results": {"notes": ["Both edges belong to the majority spin.", "HSE06 with spin–orbit coupling isn't set up here for magnets. The change that the coupling makes in r²SCAN would leave a gap of 1.05 eV, but what it does to this partly filled shell there needn't hold in HSE06.", "The remaining notes are on the crystal's structure and ground state.", "The ground state's moments on plutonium are the spins alone, without the orbital moments that spin–orbit coupling brings. The real moments on plutonium, and their order, may be quite different, or they may vanish.", "The magnetic order is undecided, since the lowest states are too close to rank with confidence.", "The gap depends on the order: in r²SCAN and on the same k-points, another state, with opposed spins and no net moment, has a gap that is 0.06 eV wider."]}, "run_times": {"this_property": ["HSE06 single point with band energies, 2 runs (12 atoms, 24 k-points, bands at 4 k-points, spin-polarised): 4.7 to 7.2 min each on 16 vCPUs (Intel Xeon).", "PBEsol+U single point, 2 runs (12 atoms, 12 k-points, spin-polarised): 14 to 43 s each on 4 vCPUs (Intel Xeon).", "PBEsol+U search for the lowest filling of the orbitals (12 atoms, 12 k-points, spin-polarised, light settings): 77 s on 4 vCPUs (Intel Xeon).", "Together these used 3.3 vCPU-hours."]}}